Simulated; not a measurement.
{"formula": "Eu(BH4)2", "space_group": "Pbcn", "property": "refractive index and optical absorption", "method": {"name": "r²SCAN by independent particles, moved to HSE06's gap, without excitons, local fields, phonons or spin–orbit coupling", "program": "dft", "known_error": "We have no test on magnets, and in our tests on 54 other crystals with direct gaps over 1.2 eV, it missed the refractive index measured below the gap by 3% on average."}, "notes": ["The onsets share the error of HSE06's gap. In our tests on three rock-salt chalcogenides of divalent europium, HSE06's gap was 1 to 1.5 eV narrower than the measured one, and we have no test on its other compounds.", "Coordinates of k are in the reciprocal axes of the conventional cell.", "The remaining notes are on the crystal's structure and ground state.", "r²SCAN can make the volume of a compound of divalent Eu 5% too small.", "r²SCAN puts europium's filled 4f states too high, so the real gap may be much wider than r²SCAN's.", "r²SCAN can choose the wrong magnetic order, or give one to a crystal that really has none."], "caution": "Some of these results are doubtful; see the notes after them.", "structure": {"cell": {"a": 6.654, "b": 8.569, "c": 7.368}, "sites": [["Eu", "4c", 0, 0.1362, 0.25], ["B", "8d", 0.2546, 0.4009, 0.0938], ["H", "8d", 0.1662, 0.319, 0.985], ["H", "8d", 0.2843, -0.0372, 0.5622], ["H", "8d", 0.2094, 0.3734, 0.2509], ["H", "8d", 0.0637, 0.1228, 0.5838]], "relaxed_in": "r²SCAN", "starting_structure": "a calculated one from the Materials Project"}, "values": {"refractive_index_at_long_wavelengths": 1.7, "electronic_permittivity": 2.9, "refractive_index_at_589_nm": 1.74, "refractive_index_at_589_nm_by_polarisation": {"along a": 1.72, "along b": 1.75, "along c": 1.75}, "birefringence_at_long_wavelengths": 0.031, "birefringence_at_589_nm": 0.036, "abbe_number": 23, "onset_of_direct_absorption_at_1_per_μm_eV": 3.74, "onset_above_band_gap_eV": 0.13, "onset_of_direct_absorption_at_10_per_μm_eV": 3.88, "direct_absorption_at_589_nm_per_μm": 0, "efficiency_of_an_ideal_solar_cell_0.5_μm_thick_by_direct_absorption_percent": 0.4}, "ground_state": {"method": "r²SCAN", "program": "dft", "energy_above_hull_meV_per_atom": 6, "magnetic_order": "ferromagnetic"}, "notes_on_the_results": {"notes": ["Every transition is moved up by 2.13 eV, which makes the least direct gap 3.72 eV, as in HSE06. The band gap in HSE06 is 3.62 eV, and without phonons nothing is absorbed between the two.", "The transition across r²SCAN's least direct gap, at the zone-boundary point k = (0, 0, 0.5), is weak: its Kane energy 2|p|²/m is 0.17 eV, as a mean over polarisations (0.11 along a, 0.16 along b and 0.24 along c). Several states lie at each end, and the Kane energy is summed over those at one end. No transition at that point up to 3.0 eV higher has a mean Kane energy of 1 eV.", "The polarisations' onsets lie close together: their spread, from where one reaches 1 per μm to where all do, is 0.03 eV.", "Up to 11 eV, the mean ε₂, smoothed, has peaks of 1.7 at 4.1 eV, 1.1 at 4.7 eV, 0.41 at 6.1 eV and 4.2 at 9.8 eV.", "The shift exceeds the gap that it corrects, so the strength of the absorption near the edge is uncertain. Where that absorption is strong, the index is uncertain too, even at long wavelengths. In a magnet one shift for all transitions is crude, and those within an ion's own shell, which colour many such crystals, are missing. r²SCAN misplaces the f levels of Eu, so the transitions from or to them are unreliable.", "The remaining notes are on the crystal's structure and ground state.", "The crystal lies 6 meV per atom above another structure of this formula, one built by analogy with a form of CaB₂H₈, in space group C2/c."]}, "run_times": {"this_property": ["HSE06 single point with band energies (44 atoms, 24 k-points, bands at 4 k-points, spin-polarised): 61 s on 16 vCPUs (AMD EPYC).", "r²SCAN single point with independent-particle optics, 2 runs (44 atoms, 96 k-points, spin-polarised): 56 s (1 k-point for the optics, 105 empty bands) and 11 min (152 empty bands) on 16 vCPUs (AMD EPYC).", "Together these used 3.5 vCPU-hours."]}}